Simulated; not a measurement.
{"formula": "HfCo4Cu", "space_group": "F-43m", "property": "magnetic moments under pressure", "method": {"name": "r²SCAN, from cells of slightly less and more volume with the shape and atoms relaxed, at 0 K", "program": "dft", "known_error": "In our tests of r²SCAN on three strongly magnetic metals, the net moment's fall with pressure was within 12% of the measured one in two of them, but three times too small in YFe₂, and in 29 crystals whose d ln m/d ln V was 1 or more, another meta-GGA found no magnetic order in half, and typically differed by a factor of two in the rest."}, "notes": ["The values leave out spin–orbit coupling.", "The remaining notes are on the crystal's structure and ground state.", "r²SCAN puts the magnetic metals Cr, Fe and Co too low in energy beside many of their compounds, so one that has been made can seem unstable, most of all where that element is among its competing phases.", "r²SCAN can give a metal moments that are too large, or that the real one lacks, and can choose the wrong order."], "values": {"log_moment_slope_with_log_volume": 1.12, "hydrostatic_bulk_modulus_GPa": 177}, "structure": {"cell": {"a": 6.709}, "sites": [["Hf", "4a", 0, 0, 0], ["Co", "16e", 0.625, 0.625, 0.625], ["Cu", "4c", 0.25, 0.25, 0.25]], "relaxed_in": "r²SCAN", "starting_structure": "a calculated one from the Alexandria database"}, "ground_state": {"method": "r²SCAN", "program": "dft", "energy_above_hull_meV_per_atom": 57, "magnetic_order": "ferromagnetic"}, "notes_on_the_results": {"notes": ["With 2% less and more volume (steps of 0.02 in ln V), and the shape and atoms relaxed, in the same magnetic order, the pressure changes by +3.70 and −3.38 GPa, which is a bulk modulus of 177 GPa.", "The integral of the spin density's size, which is 1.34 μB per atom, changes by −2.28% when squeezed and by +2.20% when stretched, so d ln m/d ln V is 1.12. The net moment changes by −0.134 and +0.130 μB per formula unit."]}, "run_times": {"this_property": ["r²SCAN relaxation in a fixed cell, 3 runs (6 atoms, 11×11×11 k-mesh, spin-polarised, 3 steps): 13 to 29 s each on 16 vCPUs (Intel Xeon), summing to 55 s."]}}